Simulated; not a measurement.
{"film": "amorphous In–Ga–Zn oxide (In:Ga:Zn = 3:1:2)", "defect": "one added H", "series": "Added H atoms in amorphous In–Ga–Zn oxide (In:Ga:Zn = 3:1:2), from site to site", "method": "Plane-wave PAW DFT in our DFT code, at the one k-point (¼, ¼, ¼) and at the film's own fixed lattice. r²SCAN found the structures, with the middle of a smooth cutoff at 330 eV in the searches and then at 540 eV. HSE06, DD-PBE0 and HISS are single points at those structures, at 510 eV. DD-PBE0 has 1/ε∞ = 0.26 of exact exchange, by the film's calculated ε∞, and HISS is a double range-separated hybrid. An even number of electrons was relaxed without spin, and then tested for a lower magnetic state in r²SCAN, but in the hybrids only at saddles with a narrow gap. \"HSE06, relaxed\" is no single point, but has each structure converged again in HSE06. At each charge DFT relaxed starting structures about the site, and for a full shell that stayed there a learned potential proposed more. The lowest form at the site was taken, which needn't be the lowest in the cell. Where hops were searched, it then settled, step by step, into any lower minimum that it reaches with its electrons kept, either over less than 0.2 eV or, if that minimum is no hop away, by a way no higher than its lowest hop. Values are for the settled form unless they say otherwise. H was searched throughout one sphere, of radius 3.5 Å about an O, so its forms lie at different places. At +1 it's a hydroxyl. At −1 it was searched as H⁻ on metal, and separately as a hydroxyl beside two electrons that metals trap within 4.2 Å of the H, and a level takes the lower of those in each method unless it says otherwise. That second search mostly began by drawing two metals together as the O between them made way. It had no learned potential, hops or settling, so how fast its form arises is unknown, and charge 0 wasn't started from it. A formation energy has the Fermi level at the conduction edge, counts O from ½O₂ and H from ½H₂ at rest, and has Kumagai and Oba's correction for a charge's images. A level (q/q′) is the Fermi level at which those charges tie. Levels are counted from the same method's conduction edge in the perfect cell, with its atoms at rest, so a negative one is in the gap and a positive one in the band. That edge is at Γ, from a 2×2×2 mesh. Electrons that spread over more than a quarter of the atoms are the band's, and give no value. Atoms' shares and charges, lengths and harmonic wavenumbers are r²SCAN's. A free energy adds the ideal gas and three modes for each atom that comes or goes, and no other change in the film's vibrations or edges. To see whether the glass itself had relaxed, each full shell's form was undone, with any missing O put back in the best of up to 25 holes. A form one hop away wasn't, and may include such a gain. It's the end of one of the lowest few hops, and others may end lower. In, Ga and Zn count as bonded to O within 2.65, 2.35 and 2.5 Å, and to H within 2.45, 2.2 and 2.25. A bond to O is broken or made if it passes that by 0.15 Å on both sides. Coordinates are in Å from the O, the vacant site, the H or the middle of two H.", "film's_making": "The film is modelled by 7 cubic, periodic and stoichiometric cells of 168 atoms, with no surface and no hydrogen of their own. A learned potential cooled each from a melt, at 10 K/ps from 1,900 to 700 K, at no pressure. 1 more of this film's cells was dropped for beginning to crystallise. r²SCAN relaxed the cells to zero pressure, though a cube keeps a shear stress of about 1 GPa, and aged them: it put a vacancy (neutral, and +2) or a proton at each O, or a hydride beside each metal atom, relaxed, undid that and relaxed again, and kept any form that was over 0.04 eV lower with no O–O or metal–metal bond. A wider search can still find lower ones. A sputtered or ALD film isn't made so, and its structure may differ.", "known_errors": "At 34 sites r²SCAN's search was repeated with twice the effort and another seed. Of their 60 forms, 49 kept their energy within 0.05 eV. Seven came out lower, by up to 0.4 eV (about 30% of r²SCAN's gap), and four higher, by up to 0.75. Forms in five compositions were relaxed again in cells eight times as large, in r²SCAN at the lower cutoff and with no new search. Some bare vacancies then gave their electrons to the band, and fell by 0.4 to 1.5 eV (30% of r²SCAN's gap or more), so the small cell can hold forms that a film wouldn't. They were all three neutral ones whose filled level lay within 0.3 eV of the conduction edge, three of 13 from there to 0.7, and seven of nine at +1 within 0.6, but none of 13 deeper forms. With electrons kept at the defect, 39 levels moved by 0.05 eV (root mean square; 4% of that gap), and 81 formation energies by 0.06, but 20 others, in which more than five atoms move over 0.5 Å, by 0.18 (15%). At the same structures, 16 r²SCAN levels differed in VASP by 0.04 eV, and 40 formation energies by 0.07 (root mean squares; 3 and 5% of the gap). From each method's conduction edge, 29 levels lay on average 0.57 eV higher in r²SCAN than in the RPA with G₀W₀'s edge, and 0.40 higher in HSE06 (19 and 14% of G₀W₀'s gap). DD-PBE0's and HISS's differed from the RPA's by 2 and 5% of it (root mean squares), though their gaps are 17% wider. Those tests were made before the hydroxyl was searched at −1. With about twice the starts its energy stayed within 0.05 eV at 17 of 24 sites, fell at six, by up to 0.3 eV (about 25% of r²SCAN's gap), and rose at one, by 0.4. A site then also starts from the whole cell's other minima, which lowered about one in eight, by a median of 0.3 eV and up to 1.2. Others may be missed by as much. In cells eight times as large, 20 forms with two electrons trapped beside one H were relaxed again too. Five of the nine whose filled level lay over r²SCAN's conduction edge or within 0.3 eV of it gave them to the band, but none of 11 deeper ones. With their electrons kept, their levels moved by 0.05 eV (root mean square; 3% of r²SCAN's gap). With the hydroxyl, 13 r²SCAN levels differed in VASP by 0.02 eV (2% of the gap), and 11 lay on average 0.57 eV over the RPA's, HSE06's 0.36 over, DD-PBE0's 0.04 under and HISS's 0.06 over (19, 12, 1 and 2% of G₀W₀'s gap). The correction for images puts its whole charge at the H, which by a model of two point charges lowers its level by about 0.02 eV.", "lab_check": "We found no measured thermodynamic level or formation energy of this defect in an amorphous film, so those and their trends with composition are unchecked. r²SCAN and HSE06 make H a shallow donor in crystalline ZnO, In₂O₃ and β-Ga₂O₃, as H or muonium is observed to be, while DD-PBE0 and HISS put its (+1/−1) level 0.3 eV under β-Ga₂O₃'s conduction edge. In dense amorphous InGaZnO₄ each method makes the lowest H⁺ stabler than the lowest H⁻ up to the conduction edge, in all eight cells, and in HSE06 no neutral atom was stable at any of 58 sites, as measured carriers and muons imply. A hydroxyl beside two trapped electrons, which was searched after that check, is stabler than the cell's lowest H⁺ at the edge in one of them in DD-PBE0 and HISS, and in none in r²SCAN or HSE06. With no bar set, H⁻'s filled level there (at the 50 or so sites where it stood out from the valence band) was on average 27% shallower in HSE06 than a measured state that grows with H but may be OH's, and 3 to 6% deeper in HISS and DD-PBE0. Five of hydrogen's harmonic wavenumbers in crystalline ZnO and In₂O₃ were 5.3% from measured ones in r²SCAN (root mean square, with the stretches' anharmonicity taken out), which just misses our bar of 5%. HSE06's gap of amorphous InGaZnO₄ is 21% under measured ones, and DD-PBE0's and HISS's are 8 to 9% over.", "cell": {"atoms": "In36 Ga12 Zn24 O96", "side_Å": 12.97, "film's_density_g/cm³": 6.19}, "site": "cell 1, site 99, an O that was chosen at random, apart from its cell's others", "cell's_gap_eV": {"r²SCAN": 0.98, "HSE06": 2.08, "DD-PBE0": 2.86, "HISS": 2.97, "HSE06, relaxed": 2.13}, "calculated_static_permittivity_in_the_correction": 13.9, "charges": [{"charge": "+1", "starting_structures": "58, of which 10 went to another place or bonding", "hydrogen_is": "a hydroxyl", "hydrogen": [{"nearest_O_Å": 0.967, "next_O_Å": 2.27, "between_those_O_Å": 2.79, "nearest_O's_metals": "Zn at 1.99 Å (5 O), In at 2.21 Å (6 O), In at 2.45 Å (6 O)", "Bader_charge_e": 0.57}], "from_the_chosen_site_Å": 2.93, "film's_change": {"furthest_move": "O by 0.88 Å", "move_over_0.5_Å": "2 O", "bonds_broken": "1 In–O", "bonds_made": "2 In–O and 1 Zn–O"}, "atoms_within_3.5_Å_xyz": "H 0.00 0.00 0.00; O 0.00 0.46 -0.85; O 0.77 1.32 1.69; O -0.47 -1.31 1.91; Zn 0.54 2.35 -0.53; Ga -0.74 0.46 2.35; In -1.39 -0.81 -2.01; O -2.29 0.60 1.32; O 2.04 -1.80 0.35; O -1.71 -2.12 -0.37; In 0.28 -2.80 -0.08; O 0.52 -1.73 -2.21; In 2.57 -0.09 1.35; In 2.00 -0.14 -2.12; Ga -2.57 1.68 -0.15; O -2.91 0.59 -1.56; O -1.40 3.03 -0.71; O 1.86 2.12 -1.95; O 3.41 0.53 -0.44", "H's_wavenumbers_cm⁻¹": [3699, 864, 663], "formation_energy_eV": {"r²SCAN": -1.06, "HSE06": -0.98, "DD-PBE0": -0.66, "HISS": -0.76, "HSE06, relaxed": -0.95}, "of_which_the_images'_correction_in_r²SCAN_eV": 0.1}, {"charge": "0", "searched_without": "any start from the hydroxyl beside trapped electrons, which with one electron may be a form too, and the lowest", "starting_structures": "2, of which 1 gave electrons to the conduction band", "hydrogen_is": "H on metal", "hydrogen": [{"nearest_O_Å": 2.401, "its_metals": "In at 2.40 Å (5 O)", "Bader_charge_e": -0.04}], "from_the_chosen_site_Å": 3.57, "film's_change": {"furthest_move": "O by 0.93 Å", "move_over_0.5_Å": "4 O", "bonds_broken": "2 In–O", "bonds_made": "3 In–O and 1 Zn–O"}, "formation_energy_eV": {"r²SCAN": 2.28, "HSE06": 2.48, "DD-PBE0": 2.48, "HISS": 2.56}}, {"charge": "−1", "searched_as": "H⁻ on metal", "starting_structures": "45, of which 8 went to another place or bonding and 16 gave electrons to the conduction band", "hydrogen_is": "H on metal", "hydrogen": [{"nearest_O_Å": 2.554, "its_metals": "Zn at 1.71 Å (4 O), In at 1.88 Å (4 O)", "Bader_charge_e": -0.44}], "from_the_chosen_site_Å": 4.28, "film's_change": {"furthest_move": "Zn by 1.03 Å", "move_over_0.5_Å": "1 Zn and 1 In", "bonds_broken": "2 In–O and 1 Zn–O"}, "atoms_within_3.5_Å_xyz": "H 0.00 0.00 0.00; Zn -0.90 -0.49 -1.37; In -0.05 1.80 0.55; O -0.11 -2.37 -0.95; O -1.28 1.92 -1.17; O -1.57 -1.44 1.61; O 0.05 0.91 2.53; O 1.69 1.93 -0.83; In 0.16 -2.58 1.16; O 0.52 -0.11 -2.80; O 1.71 -1.43 1.91; Zn 0.35 1.88 -2.32; Zn 3.07 0.58 -0.69; O -2.83 -0.97 -1.22; Ga -1.20 -0.36 3.03; Zn 2.07 0.32 2.62", "H's_wavenumbers_cm⁻¹": [1491, 1117, 607], "highest_filled_Kohn–Sham_level_with_over_8%_on_H,_where_near_or_over_the_valence_edge_eV": {"r²SCAN": -1.14, "HSE06": -2.04, "DD-PBE0": -2.82, "HISS": -2.77, "HSE06, relaxed": -2.11}, "formation_energy_eV": {"r²SCAN": 1.36, "HSE06": 1.2, "DD-PBE0": 0.84, "HISS": 0.75, "HSE06, relaxed": 1.16}, "of_which_the_images'_correction_in_r²SCAN_eV": 0.08, "to_add_for_a_free_energy_eV": {"for its H, against 0.05 bar of H₂": {"100 °C": 0.31}}}, {"charge": "−1", "searched_as": "a hydroxyl beside two trapped electrons", "starting_structures": "96, of which 73 gave electrons to the conduction band and 12 went to another place or bonding", "hydrogen_is": "a hydroxyl", "hydrogen": [{"nearest_O_Å": 0.97, "next_O_Å": 2.21, "between_those_O_Å": 2.7, "nearest_O's_metals": "In at 2.15 Å (6 O), In at 2.17 Å (6 O), Zn at 2.25 Å (5 O)", "Bader_charge_e": 0.6}], "trapped_electrons": {"of_the_highest_filled_level": "In with 3 O has 21% (and gains 0.69 e), In with 4 O has 13% (and gains 0.39 e)", "closest_of_those_metals": "In–In at 2.81 Å, against 4.95 in the perfect film"}, "from_the_chosen_site_Å": 2.98, "film's_change": {"furthest_move": "In by 1.58 Å", "move_over_0.5_Å": "3 In and 4 O", "bonds_broken": "4 In–O, 1 Ga–O and 1 Zn–O", "bonds_made": "1 In–O and 1 Zn–O"}, "atoms_within_3.5_Å_xyz": "H 0.00 0.00 0.00; O -0.15 -0.93 0.23; O -0.71 1.32 1.63; O -1.40 1.43 -1.24; O 1.69 1.45 -0.94; In -1.26 -0.85 2.10; In 1.63 -2.00 -0.34; Ga -1.10 2.47 0.24; Zn -1.80 -1.98 -0.87; O 1.77 -0.98 -2.25; In 0.34 1.84 -2.43; Ga 0.92 1.47 2.56; O 2.06 0.08 2.34; O -2.94 -1.40 0.69; O -0.54 -3.39 -0.61", "H's_wavenumbers_cm⁻¹": [3670, 915, 651], "trapped_electrons'_Kohn–Sham_level_eV": {"r²SCAN": 0.0, "HSE06": -0.47, "DD-PBE0": -1.17, "HISS": -0.89, "HSE06, relaxed": -0.67}, "formation_energy_eV": {"r²SCAN": 1.65, "HSE06": 1.38, "DD-PBE0": 1.04, "HISS": 1.0, "HSE06, relaxed": 1.32}, "of_which_the_images'_correction_in_r²SCAN_eV": 0.08, "relaxed_at_+1,_in_r²SCAN_at_the_lower_cutoff": {"over_the_form_given_at_+1_eV": 0.35, "film's_furthest_atom_from_its_first_place_Å": 0.81}}], "level_(+1/−1)_from_the_conduction_edge_eV": {"r²SCAN": 1.21, "HSE06": 1.09, "DD-PBE0": 0.75, "HISS": 0.75, "HSE06, relaxed": 1.06}, "that_level_with_each_form_at_−1_eV": {"searched as H⁻ on metal": {"r²SCAN": 1.21, "HSE06": 1.09, "DD-PBE0": 0.75, "HISS": 0.75, "HSE06, relaxed": 1.06}, "searched as a hydroxyl beside two trapped electrons": {"r²SCAN": 1.36, "HSE06": 1.18, "DD-PBE0": 0.85, "HISS": 0.88, "HSE06, relaxed": 1.14}}, "stable_charge_at_the_conduction_edge,_before_any_hop": {"r²SCAN": "+1", "HSE06": "+1", "DD-PBE0": "+1", "HISS": "+1", "HSE06, relaxed": "+1"}, "those_methods_agree_on_it": true, "notes": ["At charge 0, in relaxed HSE06, the electrons lie in the conduction band, so there is no value.", "At charge 0, the program warns of gap_may_close in relaxed HSE06.", "At charge 0, relaxing in HSE06 led to another structure, with a move of 2.9 Å, so that has no value.", "In the first form at −1, it settled outside the places or the bonding that were searched, and the values are for where it went.", "In the first form at −1, the film doesn't go back once the defect is undone, but in r²SCAN stays 0.12 eV over where it began.", "In the second form at −1, in r²SCAN, the highest filled level lies over the conduction edge or within 0.3 eV of it, so in a larger cell the band may take its electrons."], "note_on_the_runs": "A run of rough relaxations has up to four, with the time of all and the steps of the longest.", "run_times": ["rough r²SCAN relaxations of a search, in our DFT code, 32 runs (168 to 169 atoms): 63 to 579 s each on 8 vCPUs (AMD EPYC).", "relaxations with a learned potential, and not DFT, 2 runs (169 atoms): 5 to 7 s each on one shared H100.", "r²SCAN relaxation and single point, in our DFT code, 6 runs (168 to 169 atoms): 238 to 335 s each on 8 vCPUs (AMD EPYC, Intel Xeon).", "single points in HSE06, DD-PBE0, HISS, with the search for lower states, in our DFT code, 4 runs (168 to 169 atoms): 37 to 75 s each on one H200.", "HSE06 relaxation and single point, in our DFT code, 4 runs (168 to 169 atoms): 23 to 67 s each on one H200.", "r²SCAN force constants by finite differences, in our DFT code, 3 runs (169 atoms): 212 to 1,074 s each on 8 vCPUs (AMD EPYC, Intel Xeon).", "the molecule H₂ in each method, in our DFT code (2 atoms): 46 s on one H200.", "rough r²SCAN relaxations of a search, in our DFT code, 26 runs (168 to 169 atoms): 228 to 2,196 s each on 4 vCPUs (AMD EPYC, Intel Xeon).", "single points in HSE06, DD-PBE0, HISS, with the search for lower states, in our DFT code (169 atoms): 78 s on one H100.", "HSE06 relaxation and single point, in our DFT code (169 atoms): 32 s on one H100.", "rough r²SCAN relaxations of a search, in our DFT code (168 atoms): 13 s on one H200.", "r²SCAN relaxation and single point, in our DFT code (168 atoms): 13 s on one H200.", "single points in r²SCAN, HSE06, DD-PBE0, HISS, with the search for lower states, in our DFT code (168 atoms): 118 s on one H200.", "single points in HSE06, with the search for lower states, in our DFT code (168 atoms): 37 s on one H200."]}